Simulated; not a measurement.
{"formula": "GaAs", "space_group": "F-43m", "property": "core-level shift in X-ray photoemission", "of": {"line": "As 3d", "reference": "arsenic, in space group 166"}, "method": {"name": "r²SCAN without spin–orbit coupling, with a core electron taken out of one atom in a supercell of 32 atoms, and the valence electrons relaxed (ΔSCF). Our own script subtracts the reference crystal's result", "program": "VASP 6.6.1, with our DFT code and pydefect 0.10.1 for a charged supercell's images", "known_error": "In our tests on 31 lines of mostly covalent crystals with a gap and no oxygen or halogen, it missed the measured shifts by 0.3 eV on average, usually too high, and by about 0.9 in diamond, AlN and ZnS, while in ionic oxides most shifts were about 1 eV too high."}, "notes": ["The hole leaves the supercell charged. The screening part includes a correction of +0.20 eV for its periodic images, with the electrons' permittivity of 11.6 that our DFT code gives in r²SCAN.", "Counted from the valence band's top, as the known error's measurements of such crystals are too, a shift tells as much of that top as of the atom's charge. Counted from the Fermi level, as most spectra are, the line would lie higher by up to that top's real distance from the conduction band. The top is r²SCAN's, whose error differs between kinds of state, so a small shift between two crystals with unlike tops may be the functional's.", "A positive shift is a higher binding energy than the reference's. The initial-state part is from the level's depth in the ground state, and the screening part is positive where the hole is screened less well than in the reference. Satellites, vibrations and surfaces are left out.", "The level's depth is from the crystal's own cell, and the screening part from two runs of the supercell with the same settings, with the hole and without. There the hole's atom is a species of its own, and the others may have softer PAW files.", "The reference was calculated at its measured structure."], "caution": "Some of these results are doubtful; see the notes after them.", "values": {"binding_energy_from_the_valence_band_top_eV": 40.46, "binding_energy_shift_eV": -1.24, "initial_state_part_eV": -1.52, "screening_part_eV": 0.28, "counted_from": "the valence band's top", "reference_counted_from": "the Fermi level"}, "structure": {"cell": {"a": 5.666}, "sites": [["Ga", "4a", 0, 0, 0], ["As", "4c", 0.25, 0.25, 0.25]], "relaxed_in": "r²SCAN", "starting_structure": "a measured one from the Crystallography Open Database"}, "measured": ["The measured binding energy of the core level of its As atoms is 40.47 eV, for the 3d5/2 line, counted from the valence band's top, at room temperature, by x-ray photoemission, on a single crystal (Kraut et al., Rockwell International Report MRDC41099.1FR, 1983)."], "ground_state": {"method": "r²SCAN", "program": "our DFT code", "energy_above_hull_meV_per_atom": 0, "magnetic_order": "none"}, "notes_on_the_results": {"notes": ["In the supercell of the reference, arsenic, the hole raises the Fermi level by 0.2 eV, so these energies may all be too low by up to that much.", "The remaining notes are on the crystal's structure and ground state.", "At its size, the gap in r²SCAN is typically 20 to 40% too narrow, by our tests, and can be under half the real one."]}, "run_times": {"this_property": ["Our DFT code, r²SCAN DFPT permittivity and Born charges with their ground state (2 atoms, 9×9×9 k-mesh, 9×9×9 k-mesh for the density and further k-points of its own for the field's response): 9 s on 4 vCPUs (AMD EPYC).", "pydefect, image-charge correction: 1 s on 4 vCPUs (AMD EPYC).", "Its runs, timed or not, include those on its reference."]}}